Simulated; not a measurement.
{"material": "amorphous Nb₀.₈Ta₀.₂O₂.₅ on 4H-SiC", "family": "amorphous insulators on GaN and silicon carbide", "design": {"channel": "4H-SiC", "host": "Nb", "guest": "Ta", "share": 0.2, "nitrogen": 0}, "what": "one cell of amorphous Nb₀.₈Ta₀.₂O₂.₅", "formula": "Nb24Ta6O75", "method": "Quenched from the melt with the learned potential PET-MAD, which also gave the vibrations, and relaxed with its cell in r²SCAN (our DFT code). The gap with vibrations is from one snapshot, so its difference from the gap at rest is noisy. A gap is at Γ. It passes over one filled level for every 20 anions, and up to as many empty ones that are spread over fewer than ten atoms. Our DFT code is version 0.2.0, and VASP is version 6.6.1, in our patched build r10. PET-MAD gives forces in two ways, as the gradient of its energy and by a quicker direct prediction, which needn't agree with it. This cell was quenched with the gradient, and the glasses in the method's own check against measurements with the direct forces. The optical permittivity is from r²SCAN in VASP.", "check_against_measurements": {"summary": "Barriers for holes were compared with 18 photoemission values from three groups, mostly of simple oxides on GaN. A change of insulator within one group's values was 0.63 eV off, against 1.03 eV for predicting no change, but among the metal oxides alone it was hardly better than predicting no change. Barriers for electrons failed the same check (1.6 eV off, no better than no change), and oxynitrides, the interface's own dipole and the other properties are unchecked.", "properties": {"barrier for holes": {"bar": "missed, with an error in a change of 0.63 eV, where 0.5 was allowed and predicting no change gives 1.03", "least_change_taken_as_resolved": "0.65 eV"}}, "failed": {"barrier for electrons": "an error in a change of 1.63 eV, against a bar of 0.50 and 1.60 for predicting no change"}}, "known_limit": "Against 12 measured cases on GaN and SiC, ten of this method's conduction edges were within about 0.8 eV, as often high as low. MgO's was about 3 eV too low, and that of an oxide of Al and Ti 1.5 eV too high. So a change in the barrier for electrons between insulators was no better than predicting none.", "caveats": ["By our own rule, a cell is partly crystallised if its cations' strongest Bragg peak is over half a perfect crystal's. Glassy ones have 0.15 to 0.4 of it, and some lie between.", "The hybrid's gaps of these glasses can miss those of real films by about 2 eV either way. Silica's is 9.9 eV against a measured 8.9 (Afanas'ev and Stesmans, 2000), and MgO's barriers on GaN are 2.3 eV for holes and 0.1 for electrons, against a measured 1.2 and 2.8 (Supardan and colleagues, 2019)."], "quench_ps": 14.1, "partly_crystallised": false, "density_g_cm3": 4.363, "optical_permittivity_zz": 4.072, "gap_ev": {"r2scan": 3.541, "hse06": 4.558, "dielectric_dependent_pbe0": 5.281, "dielectric_dependent_pbe0_with_vibrations": 5.045}, "cations": {"Nb": {"anions_around": 5.167, "median_bond_angstrom": 1.942}, "Ta": {"anions_around": 5.5, "median_bond_angstrom": 1.943}}, "largest_force_left_ev_angstrom": 0.025, "structure_from_learned_potential": {"lattice_angstrom": [[11.979, 0.0, 0.0], [0.0, 11.979, 0.0], [0.0, 0.0, 11.979]], "sites_fractional": [["O", 0.2893, 0.2029, 0.358], ["Nb", 0.947, 0.2791, 0.7652], ["Nb", 0.5124, 0.1274, 0.8376], ["O", 0.8213, 0.7064, 0.6199], ["Nb", 0.9623, 0.6863, 0.5756], ["O", 0.6166, 0.6622, 0.5336], ["O", 0.8036, 0.5261, 0.116], ["Nb", 0.8386, 0.8929, 0.3488], ["O", 0.0419, 0.83, 0.6039], ["O", 0.2563, 0.6347, 0.6165], ["Nb", 0.9895, 0.1345, 0.4494], ["O", 0.0608, 0.9507, 0.0273], ["O", 0.7015, 0.1452, 0.1002], ["Nb", 0.3881, 0.4824, 0.9222], ["O", 0.4327, 0.8477, 0.7894], ["O", 0.2737, 0.9385, 0.9669], ["O", 0.1087, 0.2179, 0.7796], ["O", 0.1479, 0.6697, 0.391], ["O", 0.9033, 0.2725, 0.4731], ["Nb", 0.5371, 0.7368, 0.8673], ["O", 0.2506, 0.5583, 0.88], ["O", 0.5906, 0.4558, 0.1273], ["Nb", 0.432, 0.8786, 0.4594], ["O", 0.1214, 0.8142, 0.2013], ["O", 0.7231, 0.2137, 0.3119], ["O", 0.2575, 0.2598, 0.0871], ["O", 0.0206, 0.9595, 0.7984], ["O", 0.4491, 0.6183, 0.8356], ["O", 0.3005, 0.2289, 0.6156], ["O", 0.9599, 0.3658, 0.8765], ["O", 0.643, 0.0805, 0.7466], ["Nb", 0.0282, 0.7192, 0.2838], ["O", 0.513, 0.1955, 0.974], ["Ta", 0.1944, 0.9293, 0.1101], ["O", 0.3823, 0.5038, 0.071], ["O", 0.9476, 0.7537, 0.425], ["O", 0.5428, 0.2687, 0.758], ["O", 0.0108, 0.4038, 0.3339], ["Ta", 0.4663, 0.4911, 0.2241], ["O", 0.4937, 0.8739, 0.3225], ["Nb", 0.7792, 0.0799, 0.6795], ["O", 0.0382, 0.6333, 0.7123], ["O", 0.9316, 0.9813, 0.4361], ["O", 0.4177, 0.3417, 0.2346], ["O", 0.483, 0.7905, 0.0026], ["O", 0.7256, 0.8403, 0.4379], ["Ta", 0.839, 0.1541, 0.1863], ["Nb", 0.0429, 0.4019, 0.4875], ["O", 0.1864, 0.4628, 0.4822], ["O", 0.6197, 0.3554, 0.502], ["Nb", 0.8829, 0.4499, 0.2414], ["Nb", 0.236, 0.3004, 0.7473], ["O", 0.9954, 0.3635, 0.6393], ["O", 0.8717, 0.3133, 0.1703], ["Nb", 0.5643, 0.5117, 0.5128], ["O", 0.3392, 0.5515, 0.3164], ["O", 0.8758, 0.1225, 0.8171], ["Nb", 0.3316, 0.2056, 0.1965], ["O", 0.7381, 0.1458, 0.5393], ["O", 0.9647, 0.1469, 0.2976], ["Ta", 0.6849, 0.5096, 0.0149], ["O", 0.9693, 0.5438, 0.5102], ["O", 0.5444, 0.444, 0.9045], ["O", 0.3298, 0.8437, 0.16], ["O", 0.3344, 0.3406, 0.8653], ["Ta", 0.2999, 0.918, 0.8149], ["Nb", 0.0637, 0.9717, 0.653], ["O", 0.7963, 0.0097, 0.2553], ["O", 0.6257, 0.4867, 0.6752], ["Nb", 0.5739, 0.0647, 0.0722], ["O", 0.2147, 0.7795, 0.7999], ["O", 0.8978, 0.8026, 0.2339], ["Nb", 0.653, 0.3775, 0.7771], ["Nb", 0.6792, 0.7952, 0.5969], ["O", 0.6501, 0.648, 0.9512], ["Nb", 0.2731, 0.5966, 0.4483], ["Nb", 0.9379, 0.0099, 0.9371], ["Nb", 0.7421, 0.2775, 0.4449], ["O", 0.955, 0.097, 0.6179], ["O", 0.5656, 0.0009, 0.9278], ["O", 0.7873, 0.4312, 0.3575], ["O", 0.5013, 0.661, 0.1953], ["Nb", 0.478, 0.8078, 0.1639], ["O", 0.352, 0.7495, 0.4631], ["O", 0.9877, 0.5862, 0.2242], ["Ta", 0.2551, 0.1422, 0.4924], ["O", 0.9179, 0.1175, 0.059], ["O", 0.1132, 0.2413, 0.4802], ["O", 0.4174, 0.517, 0.5308], ["O", 0.7794, 0.2924, 0.7209], ["Nb", 0.1901, 0.6299, 0.751], ["O", 0.2238, 0.0556, 0.1871], ["O", 0.2178, 0.9791, 0.6871], ["O", 0.747, 0.4184, 0.9047], ["O", 0.5586, 0.508, 0.3539], ["O", 0.1282, 0.0418, 0.4966], ["O", 0.3545, 0.0164, 0.4824], ["O", 0.8289, 0.9192, 0.9489], ["O", 0.3715, 0.0734, 0.803], ["O", 0.5441, 0.8812, 0.5665], ["O", 0.7802, 0.9318, 0.644], ["O", 0.4497, 0.1039, 0.1634], ["O", 0.1955, 0.4369, 0.7118], ["O", 0.6393, 0.7739, 0.7473], ["O", 0.591, 0.9229, 0.1387]]}, "structure_after_r2scan": {"lattice_angstrom": [[12.323, -0.06, -0.17], [-0.06, 11.745, 0.047], [-0.17, 0.047, 11.876]], "sites_fractional": [["O", 0.2837, 0.1981, 0.3619], ["Nb", 0.9487, 0.2839, 0.7678], ["Nb", 0.5175, 0.1254, 0.8309], ["O", 0.821, 0.7014, 0.6181], ["Nb", 0.9598, 0.6847, 0.578], ["O", 0.612, 0.6617, 0.5348], ["O", 0.7956, 0.5358, 0.1242], ["Nb", 0.8396, 0.8852, 0.3467], ["O", 0.04, 0.829, 0.6055], ["O", 0.2551, 0.6323, 0.6154], ["Nb", 0.9865, 0.1328, 0.4494], ["O", 0.0645, 0.9539, 0.0269], ["O", 0.6976, 0.147, 0.0987], ["Nb", 0.3947, 0.4826, 0.9196], ["O", 0.4293, 0.8511, 0.7822], ["O", 0.2719, 0.9433, 0.9616], ["O", 0.1068, 0.2189, 0.7872], ["O", 0.1538, 0.6715, 0.3886], ["O", 0.9049, 0.2725, 0.4737], ["Nb", 0.5346, 0.7428, 0.8627], ["O", 0.2606, 0.5609, 0.8778], ["O", 0.5889, 0.4557, 0.1338], ["Nb", 0.4323, 0.8805, 0.461], ["O", 0.122, 0.8153, 0.2006], ["O", 0.7261, 0.2123, 0.3136], ["O", 0.2563, 0.2641, 0.0922], ["O", 0.0211, 0.9567, 0.8014], ["O", 0.4538, 0.6183, 0.8274], ["O", 0.2926, 0.2287, 0.6181], ["O", 0.9613, 0.3732, 0.8789], ["O", 0.6497, 0.0794, 0.749], ["Nb", 0.0315, 0.72, 0.2836], ["O", 0.5175, 0.1982, 0.9657], ["Ta", 0.1973, 0.9267, 0.1069], ["O", 0.3877, 0.5033, 0.0696], ["O", 0.9515, 0.7532, 0.4235], ["O", 0.5509, 0.2695, 0.7535], ["O", 0.0083, 0.4008, 0.3329], ["Ta", 0.466, 0.4904, 0.2259], ["O", 0.4735, 0.8851, 0.3174], ["Nb", 0.7812, 0.0796, 0.6826], ["O", 0.0409, 0.6299, 0.7121], ["O", 0.9218, 0.9807, 0.4403], ["O", 0.4182, 0.3387, 0.241], ["O", 0.4773, 0.7911, 0.9988], ["O", 0.73, 0.8276, 0.4332], ["Ta", 0.8338, 0.1517, 0.1848], ["Nb", 0.0452, 0.4006, 0.4867], ["O", 0.1864, 0.4603, 0.4792], ["O", 0.6277, 0.3563, 0.5041], ["Nb", 0.8818, 0.4528, 0.2402], ["Nb", 0.2324, 0.2976, 0.7504], ["O", 0.9967, 0.3662, 0.6411], ["O", 0.8651, 0.3153, 0.1675], ["Nb", 0.5608, 0.5089, 0.517], ["O", 0.3417, 0.5505, 0.3161], ["O", 0.8792, 0.1219, 0.8181], ["Nb", 0.3299, 0.2032, 0.2002], ["O", 0.7436, 0.1491, 0.5434], ["O", 0.9599, 0.1451, 0.2964], ["Ta", 0.6783, 0.5135, 0.0205], ["O", 0.9725, 0.5441, 0.5067], ["O", 0.5469, 0.4435, 0.9076], ["O", 0.3238, 0.8308, 0.1499], ["O", 0.3373, 0.3401, 0.8633], ["Ta", 0.3002, 0.9225, 0.8104], ["Nb", 0.0615, 0.973, 0.657], ["O", 0.7934, 0.0047, 0.2527], ["O", 0.6304, 0.4906, 0.6804], ["Nb", 0.5698, 0.0679, 0.0719], ["O", 0.2159, 0.7829, 0.7917], ["O", 0.9043, 0.8046, 0.2294], ["Nb", 0.6594, 0.3788, 0.7816], ["Nb", 0.682, 0.7944, 0.5947], ["O", 0.6429, 0.654, 0.956], ["Nb", 0.2753, 0.5943, 0.4469], ["Nb", 0.9395, 0.006, 0.9382], ["Nb", 0.7468, 0.2831, 0.4444], ["O", 0.9566, 0.0966, 0.6202], ["O", 0.5649, 0.9975, 0.9276], ["O", 0.7921, 0.4337, 0.3588], ["O", 0.5025, 0.6631, 0.1989], ["Nb", 0.4713, 0.8086, 0.1601], ["O", 0.3607, 0.7447, 0.4682], ["O", 0.9892, 0.5861, 0.2209], ["Ta", 0.2475, 0.136, 0.4962], ["O", 0.9101, 0.1127, 0.0601], ["O", 0.1103, 0.2398, 0.4839], ["O", 0.4175, 0.5103, 0.5326], ["O", 0.7835, 0.2976, 0.7265], ["Nb", 0.1911, 0.6278, 0.7486], ["O", 0.2301, 0.0517, 0.1885], ["O", 0.2125, 0.9932, 0.6881], ["O", 0.7464, 0.4213, 0.9154], ["O", 0.5569, 0.5082, 0.3577], ["O", 0.1204, 0.036, 0.4911], ["O", 0.3472, 0.0105, 0.4928], ["O", 0.8377, 0.9073, 0.9443], ["O", 0.3765, 0.0772, 0.7968], ["O", 0.556, 0.888, 0.5554], ["O", 0.7813, 0.9291, 0.6441], ["O", 0.4468, 0.1086, 0.1554], ["O", 0.1915, 0.4366, 0.7142], ["O", 0.6371, 0.7758, 0.745], ["O", 0.5849, 0.9243, 0.142]]}, "run_times": ["r²SCAN and HSE06 on the channel's crystal in our DFT code (8 atoms): 8 s on 16 vCPUs (Intel Xeon).", "melt and quench of the insulator on the channel with PET-MAD, 10 runs (271 atoms): 1,265 to 3,935 s each on 16 vCPUs (AMD EPYC).", "r²SCAN relaxation of the stack in our DFT code, 10 runs (367 atoms): 213 to 912 s each on 16 vCPUs (AMD EPYC, Intel Xeon).", "melt, quench and vibrations of the glass with PET-MAD, on its energy's gradient, 6 runs (105 atoms): 2,993 to 3,252 s each on 4 vCPUs (AMD EPYC).", "r²SCAN relaxation of the glass in our DFT code, 6 runs (105 atoms): 166 to 667 s each on 16 vCPUs (AMD EPYC, Intel Xeon).", "levels of the glass in our DFT code, once with HSE06 and twice with dielectric-dependent PBE0, 6 runs (105 atoms): 359 to 580 s each on 16 vCPUs (AMD EPYC, Intel Xeon)."]}